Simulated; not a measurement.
{"material": "amorphous Si₀.₆Sr₀.₄O₁.₆ on GaN", "family": "amorphous insulators on GaN and silicon carbide", "design": {"channel": "GaN", "host": "Si", "guest": "Sr", "share": 0.4, "nitrogen": 0}, "what": "one cell of amorphous Si₀.₆Sr₀.₄O₁.₆", "formula": "Sr17O69Si26", "method": "Quenched from the melt with the learned potential PET-MAD, which also gave the vibrations, and relaxed with its cell in r²SCAN (our DFT code). The gap with vibrations is from one snapshot, so its difference from the gap at rest is noisy. A gap is at Γ. It passes over one filled level for every 20 anions, and up to as many empty ones that are spread over fewer than ten atoms. The optical permittivity is from r²SCAN in VASP.", "check_against_measurements": {"summary": "Barriers for holes were compared with 18 photoemission values from three groups, mostly of simple oxides on GaN. A change of insulator within one group's values was 0.63 eV off, against 1.03 eV for predicting no change, but among the metal oxides alone it was hardly better than predicting no change. Barriers for electrons failed the same check (1.6 eV off, no better than no change), and oxynitrides, the interface's own dipole and the other properties are unchecked.", "properties": {"barrier for holes": {"bar": "missed, with an error in a change of 0.63 eV, where 0.5 was allowed and predicting no change gives 1.03", "least_change_taken_as_resolved": "0.65 eV"}}, "failed": {"barrier for electrons": "an error in a change of 1.63 eV, against a bar of 0.50 and 1.60 for predicting no change"}}, "known_limit": "Against 12 measured cases on GaN and SiC, ten of this method's conduction edges were within about 0.8 eV, as often high as low. MgO's was about 3 eV too low, and that of an oxide of Al and Ti 1.5 eV too high. So a change in the barrier for electrons between insulators was no better than predicting none.", "caveats": ["By our own rule, a cell is partly crystallised if its cations' strongest Bragg peak is over half a perfect crystal's. Glassy ones have 0.15 to 0.4 of it, and some lie between.", "The hybrid's gaps of these glasses can miss those of real films by about 2 eV either way. Silica's is 9.9 eV against a measured 8.9 (Afanas'ev and Stesmans, 2000), and MgO's barriers on GaN are 2.3 eV for holes and 0.1 for electrons, against a measured 1.2 and 2.8 (Supardan and colleagues, 2019)."], "quench_ps": 13.8, "partly_crystallised": false, "density_g_cm3": 3.162, "optical_permittivity_zz": 2.465, "gap_ev": {"r2scan": 4.391, "hse06": 5.442, "dielectric_dependent_pbe0": 7.689, "dielectric_dependent_pbe0_with_vibrations": 7.372}, "cations": {"Si": {"anions_around": 4.0, "median_bond_angstrom": 1.628}, "Sr": {"anions_around": 6.588, "median_bond_angstrom": 2.613}}, "largest_force_left_ev_angstrom": 0.044, "structure_from_learned_potential": {"lattice_angstrom": [[12.072, 0.0, 0.0], [0.0, 12.072, 0.0], [0.0, 0.0, 12.072]], "sites_fractional": [["O", 0.7954, 0.5487, 0.7208], ["O", 0.4804, 0.8262, 0.9562], ["Sr", 0.883, 0.7201, 0.6511], ["Si", 0.509, 0.6943, 0.2636], ["Si", 0.5409, 0.3427, 0.8009], ["O", 0.847, 0.4833, 0.9255], ["O", 0.1538, 0.2562, 0.0559], ["Si", 0.352, 0.3622, 0.3434], ["Si", 0.529, 0.0484, 0.3011], ["O", 0.4951, 0.0696, 0.6417], ["Si", 0.0325, 0.1017, 0.2656], ["O", 0.4883, 0.2065, 0.0615], ["Sr", 0.3138, 0.218, 0.9322], ["Si", 0.8798, 0.7915, 0.3898], ["Si", 0.5811, 0.0841, 0.5342], ["Si", 0.0796, 0.8548, 0.2788], ["Sr", 0.3912, 0.2896, 0.6115], ["O", 0.1551, 0.1546, 0.2938], ["Si", 0.0849, 0.599, 0.8018], ["O", 0.4115, 0.3172, 0.8072], ["O", 0.3252, 0.4522, 0.0177], ["O", 0.011, 0.7072, 0.8181], ["Sr", 0.5734, 0.9932, 0.0017], ["Si", 0.2087, 0.9087, 0.0605], ["O", 0.0988, 0.2708, 0.4671], ["O", 0.5254, 0.6077, 0.5112], ["O", 0.4457, 0.0561, 0.8548], ["Si", 0.6936, 0.8553, 0.234], ["O", 0.4307, 0.7603, 0.3459], ["O", 0.2329, 0.9484, 0.66], ["O", 0.4667, 0.689, 0.1359], ["O", 0.4384, 0.4191, 0.4329], ["O", 0.19, 0.5966, 0.1203], ["O", 0.115, 0.8555, 0.1474], ["Sr", 0.6069, 0.5863, 0.7757], ["Sr", 0.0234, 0.9411, 0.8294], ["Sr", 0.5219, 0.4412, 0.0765], ["O", 0.2385, 0.4249, 0.628], ["O", 0.9175, 0.8649, 0.9903], ["O", 0.6844, 0.0021, 0.5424], ["O", 0.9738, 0.7684, 0.2913], ["Si", 0.1021, 0.1354, 0.0383], ["O", 0.4361, 0.7909, 0.5915], ["O", 0.5636, 0.4075, 0.6846], ["O", 0.4262, 0.315, 0.2389], ["O", 0.7158, 0.5032, 0.1142], ["Sr", 0.7262, 0.3457, 0.5919], ["Si", 0.4739, 0.1983, 0.1907], ["O", 0.2963, 0.6216, 0.5182], ["O", 0.5944, 0.2115, 0.515], ["Sr", 0.0956, 0.4076, 0.1693], ["O", 0.9461, 0.1648, 0.3464], ["O", 0.6632, 0.4588, 0.4251], ["O", 0.8966, 0.2665, 0.5265], ["O", 0.6369, 0.7382, 0.2685], ["Si", 0.7207, 0.8893, 0.7689], ["Si", 0.8001, 0.8107, 0.9989], ["O", 0.729, 0.8621, 0.1067], ["Si", 0.4167, 0.6626, 0.5718], ["O", 0.6409, 0.9993, 0.7883], ["O", 0.5051, 0.0204, 0.4299], ["Sr", 0.0311, 0.7029, 0.033], ["O", 0.2542, 0.4382, 0.3042], ["O", 0.8058, 0.6771, 0.0117], ["O", 0.3899, 0.5944, 0.6885], ["O", 0.1876, 0.8663, 0.9372], ["O", 0.0064, 0.4934, 0.7689], ["O", 0.1543, 0.5641, 0.9128], ["O", 0.1707, 0.6236, 0.7], ["O", 0.6746, 0.7865, 0.6948], ["Si", 0.193, 0.1897, 0.4177], ["Si", 0.4022, 0.7618, 0.0394], ["Si", 0.9685, 0.2818, 0.4176], ["Sr", 0.8123, 0.5192, 0.3005], ["O", 0.1796, 0.8168, 0.3544], ["O", 0.3349, 0.6691, 0.9688], ["Si", 0.5409, 0.0905, 0.7686], ["Sr", 0.6287, 0.8111, 0.5008], ["O", 0.7164, 0.8447, 0.8994], ["Si", 0.2646, 0.5501, 0.6381], ["O", 0.8439, 0.9177, 0.7286], ["Si", 0.8212, 0.542, 0.0441], ["O", 0.067, 0.112, 0.9146], ["O", 0.5132, 0.5624, 0.2966], ["O", 0.8621, 0.3394, 0.7516], ["Si", 0.8703, 0.4633, 0.7934], ["Sr", 0.3154, 0.9047, 0.4688], ["O", 0.325, 0.8522, 0.1061], ["Si", 0.256, 0.5624, 0.0074], ["O", 0.7862, 0.876, 0.3268], ["O", 0.9322, 0.5379, 0.1205], ["O", 0.0303, 0.9756, 0.3088], ["O", 0.205, 0.0429, 0.0711], ["O", 0.4137, 0.0802, 0.2354], ["O", 0.049, 0.0746, 0.6536], ["O", 0.5886, 0.1637, 0.2622], ["Sr", 0.8839, 0.0419, 0.5469], ["O", 0.2369, 0.1767, 0.6926], ["O", 0.0069, 0.1137, 0.1361], ["O", 0.8146, 0.6825, 0.4282], ["Si", 0.1816, 0.0697, 0.6367], ["Sr", 0.2605, 0.64, 0.3065], ["Si", 0.5427, 0.5051, 0.4192], ["O", 0.5967, 0.2126, 0.7866], ["O", 0.2097, 0.0818, 0.4956], ["O", 0.5896, 0.4216, 0.8965], ["Sr", 0.0534, 0.2881, 0.6936], ["O", 0.3123, 0.2517, 0.4127], ["O", 0.9256, 0.8535, 0.4962], ["O", 0.5939, 0.9469, 0.2412], ["O", 0.959, 0.3853, 0.3363], ["Sr", 0.3511, 0.8696, 0.7949]]}, "structure_after_r2scan": {"lattice_angstrom": [[12.147, -0.019, 0.016], [-0.019, 11.825, -0.087], [0.016, -0.087, 12.153]], "sites_fractional": [["O", 0.7958, 0.5473, 0.7188], ["O", 0.4754, 0.8372, 0.9734], ["Sr", 0.8813, 0.7222, 0.6496], ["Si", 0.5206, 0.6903, 0.2609], ["Si", 0.5412, 0.3462, 0.7965], ["O", 0.8487, 0.4875, 0.9224], ["O", 0.1706, 0.2495, 0.0802], ["Si", 0.3499, 0.3662, 0.3422], ["Si", 0.5267, 0.0488, 0.302], ["O", 0.4925, 0.0683, 0.6413], ["Si", 0.0306, 0.0944, 0.2684], ["O", 0.4897, 0.2049, 0.0624], ["Sr", 0.3011, 0.2261, 0.9183], ["Si", 0.8723, 0.7921, 0.3946], ["Si", 0.5764, 0.0873, 0.5338], ["Si", 0.0729, 0.8438, 0.2869], ["Sr", 0.392, 0.2931, 0.6078], ["O", 0.154, 0.1404, 0.3013], ["Si", 0.0871, 0.605, 0.7897], ["O", 0.4131, 0.3196, 0.8007], ["O", 0.3234, 0.4423, 0.9983], ["O", 0.0146, 0.715, 0.8116], ["Sr", 0.574, 0.008, 0.0032], ["Si", 0.2052, 0.892, 0.0751], ["O", 0.0955, 0.2723, 0.4627], ["O", 0.5273, 0.6071, 0.5131], ["O", 0.4438, 0.058, 0.8536], ["Si", 0.6977, 0.8597, 0.2304], ["O", 0.4476, 0.7618, 0.3451], ["O", 0.2314, 0.952, 0.6709], ["O", 0.467, 0.6765, 0.1376], ["O", 0.439, 0.4194, 0.4315], ["O", 0.191, 0.5903, 0.1039], ["O", 0.1079, 0.8372, 0.156], ["Sr", 0.6104, 0.5917, 0.7727], ["Sr", 0.0269, 0.9447, 0.8342], ["Sr", 0.5198, 0.4366, 0.0701], ["O", 0.2313, 0.4253, 0.6123], ["O", 0.9203, 0.8666, 0.988], ["O", 0.6826, 0.009, 0.5419], ["O", 0.9682, 0.7563, 0.3028], ["Si", 0.1194, 0.1274, 0.0548], ["O", 0.4377, 0.7926, 0.5959], ["O", 0.5643, 0.4127, 0.6822], ["O", 0.4209, 0.317, 0.2366], ["O", 0.7145, 0.498, 0.1095], ["Sr", 0.7261, 0.3454, 0.5929], ["Si", 0.4705, 0.1979, 0.1904], ["O", 0.2994, 0.627, 0.5084], ["O", 0.5842, 0.2179, 0.5163], ["Sr", 0.0954, 0.4102, 0.1735], ["O", 0.9434, 0.1646, 0.3428], ["O", 0.666, 0.4538, 0.4296], ["O", 0.8967, 0.2686, 0.5248], ["O", 0.6474, 0.7342, 0.2501], ["Si", 0.7215, 0.8912, 0.7711], ["Si", 0.8014, 0.8161, 0.9994], ["O", 0.7353, 0.8766, 0.1055], ["Si", 0.4171, 0.6624, 0.5703], ["O", 0.6382, 0.9997, 0.7889], ["O", 0.5021, 0.0216, 0.4301], ["Sr", 0.0293, 0.6967, 0.0231], ["O", 0.2562, 0.4476, 0.3034], ["O", 0.8037, 0.6803, 0.0164], ["O", 0.3815, 0.5916, 0.6816], ["O", 0.1854, 0.8545, 0.9501], ["O", 0.0054, 0.4974, 0.764], ["O", 0.1632, 0.5689, 0.8938], ["O", 0.1635, 0.6287, 0.6815], ["O", 0.6778, 0.7867, 0.6944], ["Si", 0.1914, 0.1881, 0.4203], ["Si", 0.4032, 0.7555, 0.046], ["Si", 0.9656, 0.2833, 0.4145], ["Sr", 0.8059, 0.5195, 0.2977], ["O", 0.1756, 0.8131, 0.3607], ["O", 0.3459, 0.6634, 0.9633], ["Si", 0.5383, 0.0907, 0.7671], ["Sr", 0.6262, 0.8131, 0.5009], ["O", 0.7174, 0.8454, 0.8998], ["Si", 0.2593, 0.5536, 0.623], ["O", 0.8439, 0.9237, 0.7332], ["Si", 0.8197, 0.5415, 0.0433], ["O", 0.0986, 0.1083, 0.927], ["O", 0.5275, 0.5581, 0.2978], ["O", 0.8653, 0.3359, 0.7515], ["Si", 0.8712, 0.4635, 0.7916], ["Sr", 0.3111, 0.9017, 0.4787], ["O", 0.3157, 0.8273, 0.1226], ["Si", 0.2589, 0.5575, 0.9922], ["O", 0.7863, 0.879, 0.3267], ["O", 0.9301, 0.5359, 0.1184], ["O", 0.0211, 0.9672, 0.3108], ["O", 0.2096, 0.027, 0.0946], ["O", 0.4128, 0.0767, 0.2342], ["O", 0.0492, 0.0805, 0.6595], ["O", 0.5839, 0.1679, 0.2643], ["Sr", 0.8807, 0.0464, 0.5584], ["O", 0.2354, 0.1858, 0.7011], ["O", 0.0123, 0.1074, 0.1387], ["O", 0.8007, 0.6858, 0.4342], ["Si", 0.1813, 0.0752, 0.6454], ["Sr", 0.2698, 0.651, 0.2853], ["Si", 0.5469, 0.5024, 0.4211], ["O", 0.5971, 0.2143, 0.7833], ["O", 0.2115, 0.0862, 0.5058], ["O", 0.5905, 0.426, 0.8924], ["Sr", 0.0538, 0.3004, 0.6764], ["O", 0.3075, 0.2548, 0.4102], ["O", 0.9199, 0.8568, 0.4995], ["O", 0.595, 0.9469, 0.2439], ["O", 0.9568, 0.3899, 0.337], ["Sr", 0.3465, 0.8706, 0.8067]]}, "run_times": ["r²SCAN and HSE06 on the channel's crystal in our DFT code (4 atoms): 11 s on 16 vCPUs (Intel Xeon).", "melt, quench and vibrations of the glass with PET-MAD, 6 runs (112 atoms): 1,061 to 1,990 s each on 4 vCPUs (AMD EPYC, Intel Xeon).", "r²SCAN relaxation of the glass in our DFT code, 6 runs (112 atoms): 178 to 519 s each on 16 vCPUs (AMD EPYC, Intel Xeon).", "levels of the glass in our DFT code, once with HSE06 and twice with dielectric-dependent PBE0, 6 runs (112 atoms): 252 to 807 s each on 16 vCPUs (AMD EPYC).", "melt and quench of the insulator on the channel with PET-MAD, 10 runs (294 atoms): 1,393 to 2,003 s each on 16 vCPUs (AMD EPYC).", "r²SCAN relaxation of the stack in our DFT code, 10 runs (384 atoms): 543 to 762 s each on 16 vCPUs (AMD EPYC, Intel Xeon)."]}